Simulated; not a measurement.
{"formula": "Sr2Pd5Ge4", "space_group": "Cmce", "property": "electric field gradients and quadrupole couplings", "method": {"name": "r²SCAN", "program": "our DFT code", "known_error": "In our tests on 74 crystals, 83 quadrupole couplings of various elements lay typically 10% from the measured ones, and within 25% four times in five, though small ones can be far off."}, "notes": ["The gradients are for atoms at rest. Vzz is the tensor's principal value of largest size. A coupling is the size of eQVzz/h, for the isotope's tabulated quadrupole moment Q (Stone, IAEA, INDC(NDS)-0833, 2021). A site's number counts its element's sites in the structure's order."], "caution": "Some of these results are doubtful; see the notes after them.", "structure": {"cell": {"a": 10.509, "b": 14.332, "c": 5.841}, "sites": [["Sr", "8f", 0, 0.1405, 0.467], ["Pd", "4a", 0, 0, 0], ["Pd", "8e", 0.25, 0.024, 0.25], ["Pd", "8e", 0.25, 0.2269, 0.25], ["Ge", "16g", 0.166, 0.1258, 0.9396]], "relaxed_in": "r²SCAN", "starting_structure": "a guess, made by putting other elements into another crystal's structure, and relaxing or resizing it with learned potentials"}, "values": {"sites": {"Sr": {"Vzz_1e21_V_per_m2": 5.68, "asymmetry": 0.76, "isotope": "87Sr", "quadrupole_coupling_size_MHz": 41.9, "highest_NQR_line_MHz": 6.64}, "Pd1": {"Vzz_1e21_V_per_m2": 3.19, "asymmetry": 0.72, "isotope": "105Pd", "quadrupole_coupling_size_MHz": 50.9, "highest_NQR_line_MHz": 14.1}, "Pd2": {"Vzz_1e21_V_per_m2": -3.74, "asymmetry": 0.76, "isotope": "105Pd", "quadrupole_coupling_size_MHz": 59.6, "highest_NQR_line_MHz": 16.4}, "Pd3": {"Vzz_1e21_V_per_m2": 6.44, "asymmetry": 0.88, "isotope": "105Pd", "quadrupole_coupling_size_MHz": 103, "highest_NQR_line_MHz": 27.7}, "Ge": {"Vzz_1e21_V_per_m2": 9.65, "asymmetry": 0.28, "Vzz_axis": "at 85° to its shortest bond (to Pd)", "isotope": "73Ge", "quadrupole_coupling_size_MHz": 45.7, "highest_NQR_line_MHz": 7.57}}}, "ground_state": {"method": "r²SCAN", "program": "our DFT code", "energy_above_hull_meV_per_atom": 4, "magnetic_order": "none"}, "notes_on_the_results": {"notes": ["By Löwdin's projections, Ge's p orbital along the axis of Vzz holds 0.87 electrons, and the two across it 1.02 each on average. These counts move charge from anions to cations, so they compare only between sites with like neighbours, and to about 0.03 electron. In our tests an imbalance of under 0.2 electron followed the gradient poorly.", "The gradient at Pd1, Pd2 and Pd3 is what is left of large parts that cancel. In our repeats of gradients over 0.3 × 10²¹ V/m² that passed our other checks, our DFT code's and VASP's sizes differed by over a quarter at 3 of 36 sites of Pd and 12 of 55 of Pt.", "At Sr, Pd1, Pd2 and Pd3, a coarser mesh of k-points may change the gradient by up to a quarter, or by 0.04 × 10²¹ V/m² where it is small.", "Where the asymmetry is near 1, Vzz's sign and axis say little."]}, "run_times": {"this_property": ["Our DFT code, r²SCAN single point with electric field gradients, 2 runs (22 atoms): 26 s (224 k-points) and 45 s (432 k-points) on 16 vCPUs (Intel Xeon).", "Our DFT code, r²SCAN single point (22 atoms, 224 k-points): 60 s on 16 vCPUs (Intel Xeon).", "Together these used 35 vCPU-minutes."]}}